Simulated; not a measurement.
{"formula": "Ba2Mg17", "space_group": "R-3m", "property": "surface energy and work function", "of": {"face": "(0 1 -1 2)", "termination": "half a plane of Mg, with Ba at 1.05 Å beneath it as cut"}, "method": {"name": "r²SCAN on a slab", "program": "dft", "known_error": "In our r²SCAN tests, work functions were 0.2 eV too low on average and up to 0.7 (37 faces of 16 crystals), and five elements' mean surface energies within 21% of measurement; compounds' are untested."}, "notes": ["The surface stress is rough: in our test on one face of a metal, it went from 0.8 to 1.9 N/m with the mesh and the thickness.", "The cut leaves half of one plane on each side, and a face that ends in a whole plane can have very different values.", "The cut breaks 23.5 Mg–Mg (3.04 to 3.31 Å) and 16.4 Ba–Mg (3.74 to 4.07 Å) bonds per nm², for the two new faces together.", "The slab is bare and stoichiometric. A learned potential (PET-OMat) chose its cut and starting positions, from which r²SCAN relaxed it. A reconstruction may have been missed, and no other thickness was tried."], "structure": {"cell": {"a": 10.623, "c": 15.527}, "sites": [["Ba", "6c", 0, 0, 0.3388], ["Mg", "6c", 0, 0, 0.0976], ["Mg", "9d", 0.5, 0, 0.5], ["Mg", "18f", 0.2916, 0, 0], ["Mg", "18h", 0.1661, 0.8339, 0.1798]], "relaxed_in": "r²SCAN", "starting_structure": "a calculated one from the Materials Project", "slab": {"atoms": 38, "thickness_A": 11.9, "surface_cell": {"a": 8.03, "b": 10.62, "gamma": 90.0}}}, "values": {"surface_energy_J_per_m2": 0.77, "work_function_eV": 3.2, "tensile_surface_stress_averaged_over_directions_N_per_m": 0.1, "outer_atoms_move_out_from_slab_middle_A": {"Mg": -0.15}}, "ground_state": {"method": "r²SCAN", "program": "dft", "energy_above_hull_meV_per_atom": 0, "magnetic_order": "none"}, "notes_on_the_results": {"notes": ["Another cut of this face gives 0.76 J/m², as the mean of its two sides."]}, "run_times": {"this_property": ["The learned potential PET-OMat, first guess at the structure, which DFT may not use (19 atoms): 12 s on 4 vCPUs (Intel Xeon).", "The learned potential PET-OMat, screening and relaxations of candidate slabs, 3 runs (at most 112 atoms): from 59 s (1 face) to 2.6 min (12 faces) on 16 vCPUs (AMD EPYC), summing to 4.9 min.", "r²SCAN relaxation in a fixed cell, 6 runs (cell with vacuum, 4 steps): from 29 s (38 atoms, 25 k-points) to 89 s (76 atoms, 15 k-points) on 16 vCPUs, summing to 5.4 min.", "r²SCAN single point, 10 runs: from 30 s (38 atoms, 42 k-points, cell with vacuum) to 2.5 min (76 atoms, 28 k-points, cell with vacuum) on 16 vCPUs, summing to 14 min.", "Together these used 6.4 vCPU-hours.", "These runs were for 6 cuts of its faces together."]}}